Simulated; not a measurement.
{"material": "amorphous Zr₀.₈Hf₀.₂O₂ on SiGe", "family": "amorphous insulators on silicon, germanium and other cubic channels", "design": {"channel": "SiGe", "host": "Zr", "guest": "Hf", "share": 0.2, "nitrogen": 0}, "what": "one cell of amorphous Zr₀.₈Hf₀.₂O₂", "formula": "Hf7Zr28O70", "method": "Quenched from the melt with the learned potential PET-MAD, which also gave the vibrations, and relaxed with its cell in r²SCAN (our DFT code). The gap with vibrations is from one snapshot, so its difference from the gap at rest is noisy. A gap is at Γ. It passes over one filled level for every 20 anions, and up to as many empty ones that are spread over fewer than ten atoms. The optical permittivity is from r²SCAN in VASP.", "check_against_measurements": {"summary": "This method failed its check, against internal photoemission from one group on 12 channels and photoemission from seven groups on silicon. Between channels, a change in the insulator's conduction edge over the channel's valence edge was 0.68 eV off (root mean square), where 0.5 was allowed and predicting no change gives 0.70. A change of insulator was 0.69 eV off for electrons, against 0.64, and 0.87 for holes, against 0.92. Without silica, both were about twice as far off as predicting no change. Against internal photoemission, the conduction edges of insulators other than silica lay 0.5 eV too low on silicon, on average, and 0.5 eV too high on germanium. Barriers for holes were 0.7 eV too high on average, and Al₂O₃'s and HfO₂'s on silicon 0.9 to 2.3 eV too high. Nine of the alloy channels weren't compared, SiGe among them. The channel's gap, which the barrier for electrons subtracts, is unchecked, as are the density, the permittivity and the bonds.", "properties": {}}, "caveats": ["By our own rule, a cell is partly crystallised if its cations' strongest Bragg peak is over half a perfect crystal's. Glassy ones have 0.15 to 0.4 of it, and some lie between.", "The hybrid's gaps of these glasses can miss those of real films by about 2 eV either way. Silica's is 9.9 eV against a measured 8.9 (Afanas'ev and Stesmans, 2000)."], "quench_ps": 14.7, "partly_crystallised": false, "density_g_cm3": 6.207, "optical_permittivity_zz": 4.669, "gap_ev": {"r2scan": 4.256, "hse06": 5.341, "dielectric_dependent_pbe0": 5.767, "dielectric_dependent_pbe0_with_vibrations": 5.426}, "cations": {"Hf": {"anions_around": 6.429, "median_bond_angstrom": 2.103}, "Zr": {"anions_around": 6.679, "median_bond_angstrom": 2.144}}, "largest_force_left_ev_angstrom": 0.092, "structure_from_learned_potential": {"lattice_angstrom": [[10.957, 0.0, 0.0], [0.0, 10.957, 0.0], [0.0, 0.0, 10.957]], "sites_fractional": [["Hf", 0.0629, 0.6159, 0.1489], ["O", 0.2421, 0.8609, 0.8039], ["O", 0.9143, 0.7043, 0.2191], ["Zr", 0.4911, 0.4691, 0.3006], ["O", 0.6759, 0.6139, 0.1244], ["O", 0.1907, 0.5408, 0.0139], ["O", 0.4021, 0.1278, 0.5639], ["O", 0.7847, 0.256, 0.1124], ["O", 0.7974, 0.8055, 0.4085], ["O", 0.2129, 0.3163, 0.0404], ["O", 0.0083, 0.2341, 0.0013], ["O", 0.949, 0.9762, 0.586], ["O", 0.4188, 0.5838, 0.173], ["O", 0.5778, 0.3889, 0.1453], ["Zr", 0.797, 0.2499, 0.6473], ["Hf", 0.417, 0.9321, 0.5606], ["Zr", 0.7457, 0.6558, 0.2965], ["O", 0.3951, 0.7461, 0.5627], ["Hf", 0.3892, 0.5715, 0.6169], ["Zr", 0.5893, 0.2036, 0.0832], ["O", 0.2561, 0.364, 0.6088], ["Zr", 0.8464, 0.2032, 0.9295], ["Zr", 0.2047, 0.4406, 0.4232], ["O", 0.8298, 0.0439, 0.0166], ["O", 0.4132, 0.2416, 0.0965], ["O", 0.4986, 0.4001, 0.6175], ["O", 0.8509, 0.5678, 0.4593], ["Zr", 0.3495, 0.2371, 0.7356], ["O", 0.0355, 0.7532, 0.477], ["O", 0.0546, 0.7606, 0.7276], ["O", 0.3717, 0.5213, 0.434], ["O", 0.3807, 0.0643, 0.2703], ["Zr", 0.6155, 0.0374, 0.7902], ["Zr", 0.1744, 0.1377, 0.9748], ["O", 0.9327, 0.2995, 0.7828], ["Zr", 0.0752, 0.4069, 0.9354], ["O", 0.3036, 0.4098, 0.2471], ["O", 0.4924, 0.5416, 0.9567], ["O", 0.231, 0.9606, 0.0249], ["Zr", 0.8485, 0.1007, 0.2035], ["Hf", 0.9077, 0.3974, 0.3818], ["O", 0.3399, 0.7371, 0.9699], ["Hf", 0.9578, 0.8958, 0.9858], ["Zr", 0.2937, 0.2241, 0.2444], ["Zr", 0.5419, 0.2396, 0.5227], ["Zr", 0.5125, 0.7071, 0.0698], ["O", 0.7848, 0.1138, 0.7777], ["Zr", 0.707, 0.7198, 0.8131], ["O", 0.3141, 0.0972, 0.8521], ["O", 0.8185, 0.6442, 0.6722], ["Zr", 0.7678, 0.9439, 0.5318], ["Zr", 0.1005, 0.9464, 0.7001], ["Zr", 0.0426, 0.1136, 0.4462], ["Zr", 0.7015, 0.528, 0.5682], ["O", 0.5722, 0.6035, 0.6965], ["O", 0.7269, 0.4057, 0.7072], ["O", 0.8291, 0.8048, 0.9102], ["O", 0.6766, 0.3125, 0.9336], ["O", 0.3084, 0.5807, 0.7722], ["O", 0.574, 0.9398, 0.4593], ["O", 0.8044, 0.4718, 0.251], ["O", 0.1989, 0.6054, 0.5418], ["O", 0.879, 0.017, 0.3726], ["O", 0.0649, 0.4912, 0.2978], ["O", 0.1697, 0.1129, 0.1702], ["O", 0.5666, 0.8048, 0.9127], ["O", 0.2287, 0.9143, 0.5659], ["O", 0.4298, 0.8827, 0.1206], ["Zr", 0.3826, 0.9114, 0.917], ["O", 0.5506, 0.2019, 0.7291], ["O", 0.6546, 0.0784, 0.2179], ["O", 0.9446, 0.2273, 0.3044], ["O", 0.9416, 0.2494, 0.5384], ["O", 0.476, 0.2885, 0.3617], ["O", 0.0435, 0.0157, 0.8711], ["O", 0.6949, 0.1197, 0.5505], ["O", 0.0668, 0.5091, 0.773], ["O", 0.464, 0.9452, 0.7343], ["O", 0.731, 0.3524, 0.4833], ["O", 0.0642, 0.7446, 0.0069], ["O", 0.4111, 0.3504, 0.8678], ["O", 0.7172, 0.5521, 0.8996], ["O", 0.9648, 0.9447, 0.1655], ["Zr", 0.7504, 0.4586, 0.0665], ["Zr", 0.9972, 0.6234, 0.6117], ["O", 0.0345, 0.4467, 0.5289], ["O", 0.6125, 0.7858, 0.2348], ["O", 0.61, 0.5734, 0.4048], ["O", 0.9469, 0.4921, 0.0447], ["Zr", 0.225, 0.7659, 0.4503], ["O", 0.1729, 0.2765, 0.8202], ["Zr", 0.5302, 0.9392, 0.2769], ["Zr", 0.1941, 0.6879, 0.8618], ["Zr", 0.3646, 0.4349, 0.046], ["Hf", 0.9692, 0.8467, 0.3297], ["O", 0.1258, 0.1339, 0.6238], ["O", 0.5539, 0.0643, 0.9578], ["O", 0.7023, 0.8852, 0.6918], ["O", 0.1537, 0.7546, 0.2569], ["Hf", 0.0816, 0.3164, 0.6626], ["O", 0.3606, 0.8595, 0.3578], ["O", 0.1208, 0.9638, 0.3604], ["Zr", 0.5735, 0.4381, 0.8195], ["Zr", 0.2489, 0.9371, 0.2081], ["O", 0.175, 0.2518, 0.3964]]}, "structure_after_r2scan": {"lattice_angstrom": [[10.832, 0.052, 0.072], [0.052, 11.153, 0.146], [0.072, 0.146, 10.905]], "sites_fractional": [["Hf", 0.0597, 0.6122, 0.148], ["O", 0.2843, 0.8853, 0.79], ["O", 0.9072, 0.7075, 0.2092], ["Zr", 0.5016, 0.4562, 0.3152], ["O", 0.6798, 0.6059, 0.1186], ["O", 0.197, 0.5517, 0.0169], ["O", 0.3776, 0.1053, 0.6131], ["O", 0.7758, 0.2432, 0.1024], ["O", 0.7795, 0.8056, 0.3982], ["O", 0.2237, 0.3235, 0.0273], ["O", 0.0067, 0.2477, 0.9883], ["O", 0.9353, 0.9725, 0.5836], ["O", 0.4263, 0.5722, 0.1841], ["O", 0.5736, 0.3875, 0.137], ["Zr", 0.7592, 0.2518, 0.6324], ["Hf", 0.3992, 0.9227, 0.6333], ["Zr", 0.7416, 0.6558, 0.2859], ["O", 0.3949, 0.76, 0.5536], ["Hf", 0.3919, 0.5885, 0.6232], ["Zr", 0.5795, 0.2114, 0.0557], ["O", 0.2505, 0.3405, 0.5931], ["Zr", 0.8485, 0.1985, 0.9114], ["Zr", 0.2113, 0.4378, 0.4281], ["O", 0.8186, 0.0335, 0.002], ["O", 0.4135, 0.2297, 0.1256], ["O", 0.4327, 0.4288, 0.7097], ["O", 0.8559, 0.5748, 0.434], ["Zr", 0.3658, 0.2552, 0.73], ["O", 0.0345, 0.7573, 0.48], ["O", 0.0741, 0.7676, 0.7381], ["O", 0.3891, 0.5002, 0.4586], ["O", 0.3921, 0.0734, 0.3572], ["Zr", 0.6883, 0.9607, 0.8552], ["Zr", 0.1693, 0.147, 0.9734], ["O", 0.9106, 0.287, 0.7592], ["Zr", 0.0898, 0.418, 0.9322], ["O", 0.3135, 0.3972, 0.2619], ["O", 0.4767, 0.546, 0.9533], ["O", 0.179, 0.9486, 0.008], ["Zr", 0.8293, 0.0928, 0.2009], ["Hf", 0.9113, 0.3941, 0.3806], ["O", 0.3543, 0.7748, 0.9989], ["Hf", 0.9732, 0.904, 0.9827], ["Zr", 0.3056, 0.2086, 0.2744], ["Zr", 0.5224, 0.1484, 0.4924], ["Zr", 0.5157, 0.6909, 0.0675], ["O", 0.7572, 0.1095, 0.7702], ["Zr", 0.727, 0.7005, 0.8023], ["O", 0.326, 0.1141, 0.8766], ["O", 0.8431, 0.636, 0.6674], ["Zr", 0.7537, 0.9389, 0.5237], ["Zr", 0.0818, 0.9574, 0.6884], ["Zr", 0.024, 0.1149, 0.4363], ["Zr", 0.7192, 0.5383, 0.5555], ["O", 0.5826, 0.6165, 0.6892], ["O", 0.7127, 0.4162, 0.6949], ["O", 0.8368, 0.831, 0.8843], ["O", 0.6962, 0.3171, 0.9201], ["O", 0.2885, 0.6211, 0.7675], ["O", 0.5506, 0.9517, 0.4827], ["O", 0.8034, 0.4639, 0.2457], ["O", 0.2078, 0.6091, 0.5296], ["O", 0.8762, 0.0055, 0.3665], ["O", 0.072, 0.4924, 0.2923], ["O", 0.191, 0.1127, 0.1656], ["O", 0.6021, 0.7922, 0.925], ["O", 0.2211, 0.9161, 0.5653], ["O", 0.4031, 0.9681, 0.1272], ["Zr", 0.4008, 0.9532, 0.9317], ["O", 0.5562, 0.2391, 0.6495], ["O", 0.6437, 0.0677, 0.2237], ["O", 0.9275, 0.2196, 0.2965], ["O", 0.9294, 0.248, 0.5287], ["O", 0.4857, 0.2836, 0.376], ["O", 0.0294, 0.0353, 0.8563], ["O", 0.7097, 0.1183, 0.5102], ["O", 0.0635, 0.4912, 0.7614], ["O", 0.5103, 0.9535, 0.7735], ["O", 0.7434, 0.3731, 0.4743], ["O", 0.0558, 0.741, 0.9982], ["O", 0.4627, 0.3128, 0.9118], ["O", 0.725, 0.5487, 0.9011], ["O", 0.9654, 0.9484, 0.1601], ["Zr", 0.7599, 0.4479, 0.0687], ["Zr", 0.0284, 0.6241, 0.627], ["O", 0.0356, 0.4463, 0.5268], ["O", 0.5909, 0.7859, 0.2197], ["O", 0.6097, 0.5788, 0.4038], ["O", 0.9523, 0.4924, 0.041], ["Zr", 0.2256, 0.7823, 0.4459], ["O", 0.1744, 0.2767, 0.8115], ["Zr", 0.5095, 0.9358, 0.2819], ["Zr", 0.2144, 0.7275, 0.8831], ["Zr", 0.376, 0.4232, 0.0635], ["Hf", 0.9634, 0.839, 0.3275], ["O", 0.1092, 0.1276, 0.6132], ["O", 0.5679, 0.0548, 0.9667], ["O", 0.711, 0.863, 0.686], ["O", 0.1361, 0.7561, 0.2476], ["Hf", 0.0697, 0.3056, 0.6544], ["O", 0.3457, 0.8396, 0.3146], ["O", 0.1175, 0.958, 0.3558], ["Zr", 0.5771, 0.4429, 0.8265], ["Zr", 0.222, 0.9278, 0.1912], ["O", 0.156, 0.2523, 0.3896]]}, "run_times": ["r²SCAN and HSE06 on the channel's crystal in our DFT code (8 atoms): 40 s on 16 vCPUs (AMD EPYC).", "melt, quench and vibrations of the glass with PET-MAD, 6 runs (105 atoms): 776 to 2,480 s each on 4 vCPUs (AMD EPYC, Intel Xeon).", "r²SCAN relaxation of the glass in our DFT code, 6 runs (105 atoms): 126 to 591 s each on 16 vCPUs (AMD EPYC, Intel Xeon).", "levels of the glass in our DFT code, once with HSE06 and twice with dielectric-dependent PBE0, 6 runs (105 atoms): 230 to 538 s each on 16 vCPUs (AMD EPYC, Intel Xeon).", "melt and quench of the insulator on the channel with PET-MAD, 10 runs (224 atoms): 1,192 to 1,478 s each on 16 vCPUs (AMD EPYC).", "r²SCAN relaxation of the stack in our DFT code, 10 runs (224 atoms): 234 to 833 s each on 16 vCPUs (AMD EPYC, Intel Xeon)."]}